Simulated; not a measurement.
{"formula": "La2Rh3AuGa4", "space_group": "P-4m2", "property": "Bader charges", "method": {"name": "r²SCAN, with Bader's analysis of the density", "program": "our DFT code", "known_error": "In our tests on over 100 crystals, our DFT code's and VASP's mean charges of an element differed by 0.01 e in the median, and by about 0.3 e at most, in perchlorates, where our DFT code's match a calculation with all the electrons."}, "notes": ["Sites are numbered by element in the order of the structure's list, and are given only where an element's atoms differ by 0.05 e or more.", "A Bader charge is not an oxidation state: in a salt it's usually smaller, and in an alloy it also counts how the atoms share the space.", "Our own script averages the atoms' charges, and gives any maximum of the density on a bond between two like atoms of a non-metal or metalloid to those atoms.", "Electrons between the atoms, as in an electride, count as an atom's unless the density has a maximum there.", "The values leave out spin–orbit coupling."], "structure": {"cell": {"a": 4.315, "c": 10.351}, "sites": [["La", "2g", 0, 0.5, 0.2526], ["Rh", "1a", 0, 0, 0], ["Rh", "2g", 0, 0.5, 0.6257], ["Au", "1b", 0.5, 0.5, 0], ["Ga", "1c", 0.5, 0.5, 0.5], ["Ga", "1d", 0, 0, 0.5], ["Ga", "2g", 0, 0.5, 0.8669]], "relaxed_in": "r²SCAN", "starting_structure": "a calculated one from the Alexandria database"}, "values": {"mean_charges_e": {"La": 1.61, "Rh": -1.03, "Au": -0.96, "Ga": 0.21}, "charges_of_unlike_sites_e": {"Rh1": -0.71, "Rh2": -1.18}, "mean_basin_volumes_Å3": {"La": 21.5, "Rh": 21.9, "Au": 22.9, "Ga": 15.3}}, "ground_state": {"method": "r²SCAN", "program": "our DFT code", "energy_above_hull_meV_per_atom": 62, "magnetic_order": "none"}, "run_times": {"this_property": ["Our DFT code, r²SCAN single point with Bader charges (10 atoms, 432 k-points): 51 s on 4 vCPUs (AMD EPYC)."]}}